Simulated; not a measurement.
{"formula": "SrTc2O8", "space_group": "R-3", "property": "band gap", "method": {"name": "HSE06, without phonons or spin–orbit coupling, but for the values that name the coupling", "program": "dft"}, "notes": ["HSE06's band edges were sought on its k-mesh, at points where the ground state's bands lie at or near their edges, and where its own levels pointed to a narrower gap. So a place that symmetry doesn't fix is usually taken from those bands, and is only rough.", "Coordinates of k are in the reciprocal axes of the conventional cell."], "structure": {"cell": {"a": 7.022, "c": 12.597}, "sites": [["Sr", "3a", 0, 0, 0], ["Tc", "6c", 0, 0, 0.337], ["O", "6c", 0, 0, 0.201], ["O", "18f", 0.0605, 0.2534, 0.6164]], "relaxed_in": "r²SCAN", "starting_structure": "a calculated one from the Alexandria database"}, "values": {"band_gap_eV": 4.65, "gap_type": "indirect", "valence_top_at": "near k = (0.06, 0.19, 0.36)", "conduction_bottom_at": "zone-boundary point k = (0.5, 0, 0.5)", "least_direct_gap_eV": 4.69, "least_direct_gap_at": "near k = (0.34, 0.13, 0.58)", "band_gap_with_spin_orbit_eV": 4.65}, "ground_state": {"method": "r²SCAN", "program": "dft", "energy_above_hull_meV_per_atom": 0, "band_gap_eV": 3.62, "magnetic_order": "none"}, "notes_on_the_results": {"notes": ["Spin–orbit coupling doesn't change the gap in r²SCAN on this structure, and so is taken not to change HSE06's.", "The remaining notes are on the crystal's structure and ground state.", "The crystal's relaxation began in space group P-1 with 11 atoms in the primitive cell, and ended within 0.03 Å of the higher symmetry of space group R-3."], "on_the_method": {"known_error": "In our tests on 35 oxides of early transition metals to which it gave over 4 eV, HSE06's gap was always wider than the measured one, mostly an edge of absorption, by 1.0 eV on average."}}, "run_times": {"this_property": ["HSE06 single point with band energies (11 atoms, 36 k-points, bands at 12 k-points): 34 s on 16 vCPUs (Intel Xeon).", "r²SCAN+SOC single point with band energies (11 atoms, 60 k-points, with a search for the band edges over many further k-points): 18 s on 16 vCPUs (Intel Xeon).", "Together these used 14 vCPU-minutes.", "Of these, the runs added for a study of the band edges with spin–orbit coupling (methods run: r²SCAN+SOC) used 4.8 vCPU-minutes.", "A calculation may also rest on runs that weren't added for it."]}}